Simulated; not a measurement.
{"formula": "C16H10F2O3", "space_group": "P-1", "property": "electric field gradients and quadrupole couplings", "method": {"name": "r²SCAN+rVV10", "program": "dft", "known_error": "In our tests on 74 crystals, 83 quadrupole couplings of various elements lay typically 10% from the measured ones, and within 25% four times in five, though small ones can be far off."}, "notes": ["The gradients are for atoms at rest. Vzz is the tensor's principal value of largest size. A coupling is the size of eQVzz/h, for the isotope's tabulated quadrupole moment Q (Stone, IAEA, INDC(NDS)-0833, 2021). A site's number counts its element's sites in the structure's order.", "Our tests had no ²H. Where water or a CH₃, NH₃ or NH₄ group turns, a measured coupling is an average, and can be far smaller.", "The remaining notes are on the crystal's structure and ground state.", "In a crystal of molecules, the gap in r²SCAN+rVV10 was typically 35 to 45% narrower than by G₀W₀ in our tests."], "caution": "Some of these results are doubtful; see the notes after them.", "structure": {"cell": {"a": 6.867, "b": 8.427, "c": 10.227, "alpha": 92.78, "beta": 103.32, "gamma": 93.83}, "sites": [["C", "2i", 0.0013, 0.3075, 0.0694], ["C", "2i", 0.0186, 0.785, 0.8234], ["C", "2i", 0.0903, 0.2692, 0.3127], ["C", "2i", 0.1076, 0.7385, 0.0601], ["C", "2i", 0.1456, 0.9254, 0.8487], ["C", "2i", 0.1662, 0.1783, 0.4158], ["C", "2i", 0.2168, 0.5017, 0.454], ["C", "2i", 0.234, 0.6674, 0.4593], ["C", "2i", 0.2359, 0.8773, 0.085], ["C", "2i", 0.2521, 0.9706, 0.9791], ["C", "2i", 0.2754, 0.2391, 0.5484], ["C", "2i", 0.2967, 0.4141, 0.5646], ["C", "2i", 0.3364, 0.7513, 0.5771], ["C", "2i", 0.3653, 0.3739, 0.8765], ["C", "2i", 0.4024, 0.5016, 0.6846], ["C", "2i", 0.419, 0.6667, 0.6866], ["H", "2i", 0.1049, 0.4133, 0.0886], ["H", "2i", 0.0932, 0.6657, 0.1423], ["H", "2i", 0.166, 0.9963, 0.7666], ["H", "2i", 0.1692, 0.7284, 0.3708], ["H", "2i", 0.2605, 0.2777, 0.8206], ["H", "2i", 0.2844, 0.4713, 0.9072], ["H", "2i", 0.3243, 0.9112, 0.186], ["H", "2i", 0.3511, 0.0786, 0.998], ["H", "2i", 0.3523, 0.8808, 0.5856], ["H", "2i", 0.4609, 0.3293, 0.9648], ["O", "2i", 0.1166, 0.4298, 0.3326], ["O", "2i", 0.3437, 0.1484, 0.6359], ["O", "2i", 0.4971, 0.4324, 0.7959], ["F", "2i", 0.1461, 0.0189, 0.3949], ["F", "2i", 0.4771, 0.2519, 0.1995]], "relaxed_in": "r²SCAN+rVV10", "starting_structure": "a measured one from the Crystallography Open Database"}, "values": {"sites": {"C1": {"Vzz_1e21_V_per_m2": 2.94, "asymmetry": 0.2}, "C2": {"Vzz_1e21_V_per_m2": -1.9, "asymmetry": 0.93}, "C3": {"Vzz_1e21_V_per_m2": -3.45, "asymmetry": 0.42}, "C4": {"Vzz_1e21_V_per_m2": 2.93, "asymmetry": 0.15}, "C5": {"Vzz_1e21_V_per_m2": 3.23, "asymmetry": 0.22}, "C6": {"Vzz_1e21_V_per_m2": 4.46, "asymmetry": 0.45}, "C7": {"Vzz_1e21_V_per_m2": -3.58, "asymmetry": 0.59}, "C8": {"Vzz_1e21_V_per_m2": 2.05, "asymmetry": 0.3}, "C9": {"Vzz_1e21_V_per_m2": 3.48, "asymmetry": 0.04}, "C10": {"Vzz_1e21_V_per_m2": 3.14, "asymmetry": 0.04}, "C11": {"Vzz_1e21_V_per_m2": 3.41, "asymmetry": 0.14}, "C12": {"Vzz_1e21_V_per_m2": 1.37, "asymmetry": 0.09}, "C13": {"Vzz_1e21_V_per_m2": 3.08, "asymmetry": 0.26}, "C14": {"Vzz_1e21_V_per_m2": 4.89, "asymmetry": 0.07}, "C15": {"Vzz_1e21_V_per_m2": -2.47, "asymmetry": 0.49}, "C16": {"Vzz_1e21_V_per_m2": 4.21, "asymmetry": 0.87}, "H1": {"Vzz_1e21_V_per_m2": 2.85, "asymmetry": 0.07, "isotope": "2H", "quadrupole_coupling_size_MHz": 0.197, "highest_NQR_line_MHz": 0.151}, "H2": {"Vzz_1e21_V_per_m2": 2.9, "asymmetry": 0.07, "isotope": "2H", "quadrupole_coupling_size_MHz": 0.2, "highest_NQR_line_MHz": 0.154}, "H3": {"Vzz_1e21_V_per_m2": 2.78, "asymmetry": 0.07, "isotope": "2H", "quadrupole_coupling_size_MHz": 0.192, "highest_NQR_line_MHz": 0.147}, "H4": {"Vzz_1e21_V_per_m2": 2.91, "asymmetry": 0.07, "isotope": "2H", "quadrupole_coupling_size_MHz": 0.201, "highest_NQR_line_MHz": 0.155}, "H5": {"Vzz_1e21_V_per_m2": 2.72, "asymmetry": 0.08, "isotope": "2H", "quadrupole_coupling_size_MHz": 0.188, "highest_NQR_line_MHz": 0.145}, "H6": {"Vzz_1e21_V_per_m2": 2.67, "asymmetry": 0.1, "isotope": "2H", "quadrupole_coupling_size_MHz": 0.185, "highest_NQR_line_MHz": 0.143}, "H7": {"Vzz_1e21_V_per_m2": 2.82, "asymmetry": 0.06, "isotope": "2H", "quadrupole_coupling_size_MHz": 0.195, "highest_NQR_line_MHz": 0.149}, "H8": {"Vzz_1e21_V_per_m2": 2.92, "asymmetry": 0.06, "isotope": "2H", "quadrupole_coupling_size_MHz": 0.202, "highest_NQR_line_MHz": 0.154}, "H9": {"Vzz_1e21_V_per_m2": 2.64, "asymmetry": 0.05, "isotope": "2H", "quadrupole_coupling_size_MHz": 0.182, "highest_NQR_line_MHz": 0.139}, "H10": {"Vzz_1e21_V_per_m2": 2.78, "asymmetry": 0.09, "isotope": "2H", "quadrupole_coupling_size_MHz": 0.192, "highest_NQR_line_MHz": 0.148}, "O1": {"Vzz_1e21_V_per_m2": 15.9, "asymmetry": 0.26, "Vzz_axis": "at 29° to its shortest bond (to C)", "isotope": "17O", "quadrupole_coupling_size_MHz": 9.81, "highest_NQR_line_MHz": 2.91}, "O2": {"Vzz_1e21_V_per_m2": -17.0, "asymmetry": 0.08, "Vzz_axis": "at 89° to its shortest bond (to C)", "isotope": "17O", "quadrupole_coupling_size_MHz": 10.5, "highest_NQR_line_MHz": 3.15}, "O3": {"Vzz_1e21_V_per_m2": -20.5, "asymmetry": 0.83, "Vzz_axis": "at 90° to its shortest bond (to C)", "isotope": "17O", "quadrupole_coupling_size_MHz": 12.7, "highest_NQR_line_MHz": 3.45}, "F1": {"Vzz_1e21_V_per_m2": 28.4, "asymmetry": 0.15}, "F2": {"Vzz_1e21_V_per_m2": 27.9, "asymmetry": 0.17}}}, "ground_state": {"method": "r²SCAN+rVV10", "program": "dft", "energy_above_hull_meV_per_atom": 305, "magnetic_order": "none"}, "notes_on_the_results": {"notes": ["By Löwdin's projections, O1's p orbital along the axis of Vzz holds 1.26 electrons, and the two across it 1.69 each on average; O2's p orbital along the axis of Vzz holds 1.85 electrons, and the two across it 1.46 each on average; O3's p orbital along the axis of Vzz holds 1.89 electrons, and the two across it 1.42 each on average. These counts move charge from anions to cations, so they compare only between sites with like neighbours, and to about 0.03 electron. In our tests such counts followed large changes of a gradient, but not always those of about 10%.", "Where the asymmetry is near 1, Vzz's sign and axis say little.", "The remaining notes are on the crystal's structure and ground state.", "Its volume ends 5% smaller than in the measured structure from which it began. The calculation leaves out thermal and zero-point expansion."]}, "run_times": {"this_property": ["r²SCAN+rVV10 single point with electric field gradients (62 atoms, 72 k-points): 34 s on 16 vCPUs (Intel Xeon).", "r²SCAN+rVV10 single point (62 atoms, 72 k-points): 92 s on 16 vCPUs (Intel Xeon).", "Together these used 34 vCPU-minutes."]}}